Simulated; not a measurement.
{"formula": "Na5SnAs3", "space_group": "P2_1/c", "property": "electric field gradients and quadrupole couplings", "method": {"name": "r²SCAN", "program": "dft", "known_error": "In our tests on 74 crystals, 83 quadrupole couplings of various elements lay typically 10% from the measured ones, and within 25% four times in five, though small ones can be far off."}, "notes": ["The gradients are for atoms at rest. Vzz is the tensor's principal value of largest size. A coupling is the size of eQVzz/h, for the isotope's tabulated quadrupole moment Q (Stone, IAEA, INDC(NDS)-0833, 2021). A site's number counts its element's sites in the structure's order.", "Spin–orbit coupling is left out, which can move the gradients at and beside Sn. In our tests it moved some heavy elements' by next to nothing, and Bi's in Bi₂Se₃ by over half."], "values": {"sites": {"Na1": {"Vzz_1e21_V_per_m2": -0.5, "asymmetry": 0.46, "isotope": "23Na", "quadrupole_coupling_size_MHz": 1.26, "highest_NQR_line_MHz": 0.651}, "Na2": {"Vzz_1e21_V_per_m2": 0.89, "asymmetry": 0.52, "isotope": "23Na", "quadrupole_coupling_size_MHz": 2.23, "highest_NQR_line_MHz": 1.16}, "Na3": {"Vzz_1e21_V_per_m2": 0.44, "asymmetry": 0.66, "isotope": "23Na", "quadrupole_coupling_size_MHz": 1.11, "highest_NQR_line_MHz": 0.594}, "Na4": {"Vzz_1e21_V_per_m2": -0.34, "asymmetry": 0.65, "isotope": "23Na", "quadrupole_coupling_size_MHz": 0.863, "highest_NQR_line_MHz": 0.461}, "Na5": {"Vzz_1e21_V_per_m2": -0.99, "asymmetry": 0.52, "isotope": "23Na", "quadrupole_coupling_size_MHz": 2.49, "highest_NQR_line_MHz": 1.3}, "Sn": {"Vzz_1e21_V_per_m2": -6.43, "asymmetry": 0.62}, "As1": {"Vzz_1e21_V_per_m2": 19.7, "asymmetry": 0.1, "Vzz_axis": "towards a neighbouring Sn", "isotope": "75As", "quadrupole_coupling_size_MHz": 148, "highest_NQR_line_MHz": 74.1}, "As2": {"Vzz_1e21_V_per_m2": -19.4, "asymmetry": 0.39, "Vzz_axis": "at 87° to its shortest bond (to Sn)", "isotope": "75As", "quadrupole_coupling_size_MHz": 146, "highest_NQR_line_MHz": 74.7}, "As3": {"Vzz_1e21_V_per_m2": 20.7, "asymmetry": 0.02, "Vzz_axis": "towards a neighbouring Sn", "isotope": "75As", "quadrupole_coupling_size_MHz": 156, "highest_NQR_line_MHz": 78.0}}}, "structure": {"cell": {"a": 8.521, "b": 7.607, "c": 16.002, "beta": 121.66}, "sites": [["Na", "4e", 0.0059, 0.1604, 0.0821], ["Na", "4e", 0.0917, 0.0043, 0.7595], ["Na", "4e", 0.2544, 0.5225, 0.0872], ["Na", "4e", 0.3147, 0.6415, 0.7432], ["Na", "4e", 0.4104, 0.0393, 0.0886], ["Sn", "4e", 0.3379, 0.1471, 0.4098], ["As", "4e", 0.0587, 0.2317, 0.9171], ["As", "4e", 0.3326, 0.7064, 0.9288], ["As", "4e", 0.3616, 0.2466, 0.2612]], "relaxed_in": "r²SCAN", "starting_structure": "a measured one from the Crystallography Open Database"}, "ground_state": {"method": "r²SCAN", "program": "dft", "energy_above_hull_meV_per_atom": 0, "magnetic_order": "none"}, "notes_on_the_results": {"notes": ["By Löwdin's projections, As1's p orbital along the axis of Vzz holds 1.18 electrons, and the two across it 1.64 each on average; As2's p orbital along the axis of Vzz holds 1.68 electrons, and the two across it 1.26 each on average; As3's p orbital along the axis of Vzz holds 1.17 electrons, and the two across it 1.64 each on average. These counts move charge from anions to cations, so they compare only between sites with like neighbours, and to about 0.03 electron. In our tests such counts followed large changes of a gradient, but not always those of about 10%.", "The remaining notes are on the crystal's structure and ground state.", "At its size, the gap in r²SCAN is typically 20 to 40% too narrow, by our tests, and can be under half the real one."]}, "run_times": {"this_property": ["r²SCAN single point with electric field gradients (36 atoms, 48 k-points): 25 s on 16 vCPUs (AMD EPYC).", "r²SCAN single point (36 atoms, 48 k-points): 42 s on 16 vCPUs (AMD EPYC).", "Together these used 18 vCPU-minutes."]}}